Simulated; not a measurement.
{"formula": "CuMgPt2O6", "space_group": "Cmmm", "property": "Bader charges", "method": {"name": "r²SCAN+U (U = 3 eV on Cu), with Bader's analysis of the density", "program": "our DFT code", "known_error": "In our tests on over 100 crystals, our DFT code's and VASP's mean charges of an element differed by 0.01 e in the median, and by about 0.3 e at most, in perchlorates, where our DFT code's match a calculation with all the electrons."}, "notes": ["Sites are numbered by element in the order of the structure's list, and are given only where an element's atoms differ by 0.05 e or more.", "A Bader charge is not an oxidation state: in a salt it's usually smaller, and in an alloy it also counts how the atoms share the space.", "Our own script averages the atoms' charges, and gives any maximum of the density on a bond between two like atoms of a non-metal or metalloid to those atoms.", "The values leave out spin–orbit coupling.", "The remaining notes are on the crystal's structure and ground state.", "In our tests on ten oxides and oxychlorides of divalent Cu, the gap in r²SCAN with a U missed measured ones by 0.4 eV on average, and was from 1.0 too narrow to 0.4 too wide.", "r²SCAN+U can choose the wrong magnetic order, or give one to a crystal that really has none.", "Where Cu is beyond divalent, the gap and the moments can be false: r²SCAN with a U gave both to LaCuO₃, whose films are paramagnetic metals (Wang et al., arXiv:2504.07369, 2025)."], "structure": {"cell": {"a": 6.982, "b": 9.864, "c": 3.149}, "sites": [["Cu", "2a", 0, 0, 0], ["Mg", "2b", 0.5, 0, 0], ["Pt", "4f", 0.25, 0.25, 0.5], ["O", "4j", 0, 0.3542, 0.5], ["O", "8p", 0.2042, 0.1271, 0]], "relaxed_in": "r²SCAN+U (U = 3 eV on Cu)", "starting_structure": "a guess, made by putting other elements into another crystal's structure, and relaxing or resizing it with learned potentials"}, "values": {"mean_charges_e": {"Cu": 1.14, "Mg": 1.77, "Pt": 1.62, "O": -1.02}, "charges_of_unlike_sites_e": {"O1": -1.11, "O2": -0.98}, "mean_basin_volumes_Å3": {"Cu": 11.1, "Mg": 5.0, "Pt": 13.0, "O": 11.0}}, "ground_state": {"method": "r²SCAN+U", "program": "our DFT code", "energy_above_hull_meV_per_atom": 0, "magnetic_order": "antiferromagnetic"}, "run_times": {"this_property": ["Our DFT code, r²SCAN+U single point with Bader charges (20 atoms, 180 k-points, spin-polarised): 23 s on 16 vCPUs (AMD EPYC)."]}}